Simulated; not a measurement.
{"formula": "WCo3", "space_group": "P-6m2", "property": "phonon spectrum", "method": {"name": "harmonic phonons by finite displacements in r²SCAN", "program": "13 for the dynamical matrices, with our own scripts for the force constants, their interpolation and the sums", "known_error": "In our tests of r²SCAN, 11 of 136 crystals with a measured structure had an imaginary mode, and in 7 crystals whose lowest mode was at 20i to 73i cm⁻¹, VASP's lay within 9 cm⁻¹ of it. Those tests had phonopy's usual interpolation, and not this one, which hasn't been tested against measurement. It's least sure for the softest sound waves, which it can make too stiff or too soft, above all in layers, chains or molecules."}, "notes": ["The force constants are from frozen waves at 8 distinct wavevectors, on a superlattice that is at least 10 Å across. One 10.5 Å across wasn't run, since it might have passed our limits on one calculation's memory, time or number of runs.", "The electrons are smeared by 0.15 eV, which weakens any anomaly that comes from the Fermi surface.", "The zone's boundary is listed only where a wave doubles the cell.", "The k-points can move a metal's low modes far: in our tests a denser mesh raised one by half in one metal, and made a large imaginary one real in another.", "A negative frequency is an imaginary one.", "Wavevectors q are in the reciprocal axes of the conventional cell.", "The values leave out spin–orbit coupling.", "The remaining notes are on the crystal's structure and ground state.", "r²SCAN can give a metal moments that are too large, or that the real one lacks, and can choose the wrong order."], "caution": "Some of these results are doubtful; see the notes after them.", "values": {"has_imaginary_modes": true, "most_imaginary_frequency_cm-1": -48, "most_imaginary_at": "q = (1/4, 1/4, 1/2)", "highest_frequency_cm-1": 269, "optical_frequencies_at_gamma_cm-1": [71, 71, 91, 91, 110, 114, 114, 212, 235], "frequencies_at_zone_boundary_cm-1": {"A": [42, 42, 49, 49, 92, 98, 98, 107, 111, 111, 208, 241], "L": [48, 113, 114, 124, 129, 136, 138, 186, 195, 224, 235, 269], "M": [70, 109, 110, 118, 122, 141, 146, 192, 194, 216, 239, 268]}, "dispersion_cm-1": {"(ζ, 0, 0)": {"ζ = 0": [0, 0, 0, 71, 71, 91, 91, 110, 114, 114, 212, 235], "ζ = 1/8*": [-37, 40, 68, 72, 87, 97, 107, 121, 128, 139, 210, 233], "ζ = 1/6*": [-42, 51, 68, 87, 88, 101, 124, 130, 138, 153, 211, 231], "ζ = 1/4": [-20, 68, 76, 93, 110, 111, 129, 157, 161, 186, 217, 229], "ζ = 3/8*": [72, 83, 103, 111, 116, 134, 136, 182, 183, 213, 232, 249], "ζ = 1/2": [70, 109, 110, 118, 122, 141, 146, 192, 194, 216, 239, 268]}, "(ζ, ζ, 0)": {"ζ = 0": [0, 0, 0, 71, 71, 91, 91, 110, 114, 114, 212, 235], "ζ = 1/6*": [46, 67, 75, 82, 95, 124, 150, 162, 168, 198, 221, 223], "ζ = 1/4": [-48, 58, 84, 107, 127, 146, 158, 170, 189, 211, 217, 246], "ζ = 1/3*": [-91, 66, 69, 111, 129, 142, 184, 189, 198, 211, 212, 226], "ζ = 1/2": [70, 109, 110, 118, 122, 141, 146, 192, 194, 216, 239, 268]}, "(0, 0, ζ)": {"ζ = 0": [0, 0, 0, 71, 71, 91, 91, 110, 114, 114, 212, 235], "ζ = 1/8*": [12, 12, 27, 69, 69, 92, 92, 114, 114, 114, 209, 237], "ζ = 1/4*": [24, 24, 54, 63, 63, 95, 95, 113, 113, 118, 206, 240], "ζ = 3/8*": [34, 34, 56, 56, 77, 97, 97, 111, 111, 115, 207, 241], "ζ = 1/2": [42, 42, 49, 49, 92, 98, 98, 107, 111, 111, 208, 241]}}, "density_of_states": {"bin_width_cm-1": 20, "percent_of_modes": [1, 2, 5, 8, 10, 12, 12, 8, 10, 6, 10, 8, 3, 1], "percent_imaginary": 3.4}, "mean_frequency_cm-1": null, "zero_point_energy_meV_per_atom": null, "vibrational_entropy_J_per_K_mol_atoms": null, "isochoric_heat_capacity_J_per_K_mol_atoms": null}, "structure": {"cell": {"a": 2.624, "c": 8.227}, "sites": [["W", "1a", 0, 0, 0], ["Co", "1b", 0, 0, 0.5], ["Co", "2h", "1/3", "2/3", 0.2674]], "relaxed_in": "r²SCAN", "starting_structure": "an ordered model of a disordered alloy, made by putting other elements into a structure from the Materials Project or the Crystallography Open Database and relaxing it with the learned potential PET-OMat"}, "ground_state": {"method": "r²SCAN", "program": "our DFT code", "energy_above_hull_meV_per_atom": 305, "magnetic_order": "antiferromagnetic"}, "notes_on_the_results": {"notes": ["For the interpolation, each force constant is shared among its pair's periodic images, with weights that fall as the seventh power of their distance, and the shares are then adjusted to meet Born and Huang's conditions of rotational invariance and zero stress. That leaves the modes at the superlattice's own wavevectors as they were calculated.", "The structure was relaxed with older ones.", "The imaginary modes weren't calculated again with more k-points, although too few can make one where the bands are steep.", "There are imaginary modes at 3 of the 8 wavevectors that were calculated. The lowest calculated mode is 48i cm⁻¹ at q = (1/4, 1/4, 1/2). It has 57% of its kinetic energy on Co and 43% on W. Co moves furthest. So in r²SCAN the crystal would distort at 0 K, but that functional can invent such a mode in a magnetic metal. In our test it gave a stable ferromagnet (hcp Co) a mode of about 250i cm⁻¹ in two codes, where PBEsol has a real one at 266 cm⁻¹. The interpolation between the waves goes down to 91i cm⁻¹, which may be its own error.", "The sums over the modes don't count as values, since they need every mode to be real. With every imaginary mode, which is 3.4% of all, taken as a real one of the same size, the sums over the zone give a mean frequency of 140 cm⁻¹, a zero-point energy of 26.0 meV per atom, and at 298 K an entropy of 38.7 and a heat capacity of 23.9 J/(K·mol of atoms).", "The forces are those of its calculated antiferromagnetic order at 0 K.", "The dispersion's lines are in the reciprocal axes of the conventional cell, and run from Γ up to the wave that doubles the primitive cell. A point with * is interpolated, which is least sure for the lowest branches, and can make a real mode imaginary, or an imaginary one real. A mode with * that lies below the lowest calculated one may be the interpolation's own error. Here the interpolation may well make the lowest modes too soft.", "The remaining notes are on the crystal's structure and ground state.", "Another structure of this formula, a measured one (COD 1524836) in space group P6_3/mmc, lies 217 meV per atom below the crystal."]}, "run_times": {"this_property": ["Our DFT code, r²SCAN single point, 14 runs (spin-polarised): from 20 s (8 atoms, 2,304 k-points) to 18 min (32 atoms, 576 k-points) on 16 vCPUs (Intel Xeon), summing to 2.3 h.", "Our DFT code, r²SCAN single point, 4 runs (8 atoms, 2,304 k-points, spin-polarised): 2.7 to 7.1 min each on 8 vCPUs, summing to 20 min.", "Our DFT code, r²SCAN single point, 14 runs (32 atoms, 576 k-points, spin-polarised): 9.0 to 27 min each on 60 vCPUs (Intel Xeon), summing to 3.8 h.", "phonopy, phonon spectrum and thermal properties from given force constants, 2 runs (4 atoms): 1 s each on 1 vCPU (Intel Xeon).", "phonopy, phonon density of states from given force constants (4 atoms): 1 s on 1 vCPU (Intel Xeon).", "phonopy, phonon dispersion from given force constants (4 atoms): 1 s on 1 vCPU (Intel Xeon).", "Together these used 267 vCPU-hours."]}}